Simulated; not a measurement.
{"formula": "CoSi", "space_group": "P2_13", "property": "relaxed structure and ground state", "method": {"name": "r²SCAN+D3", "program": "dft", "in_general": "The crystal is relaxed with density functional theory in a plane-wave PAW code, using r²SCAN+D3, with spin. That is r²SCAN, a meta-GGA functional, with the D3(BJ) correction for dispersion forces. DFT starts from a learned potential's guess (PET-MAD or PET-OMat) where that lies near the starting structure, and from the starting structure too where the guess goes far. A few collinear magnetic orders are tried wherever a moment survives, and the relaxation keeps the starting symmetry unless such an order lowers it. All this is at 0 K, for perfectly ordered crystals, without zero-point energy, spin–orbit coupling or a Hubbard U. D3 adds an attraction between pairs of atoms, whose strength goes by their elements and their numbers of neighbours. It is used with Becke–Johnson damping and without its three-body term. D4 has one, but its pair terms differ too, since they depend on charges and have other fitted numbers. In the binding between layers, chains or molecules, that difference outweighed the triples in about half of 38 crystals that we compared. For some elements the pairs' strength can change abruptly with the number of neighbours, which put steps of up to 75 meV per atom in the energies of their measured crystals as we scaled the cells. Such steps turned up with Cr, Mn, Fe, Co, Ni, Ge, Mo, Tc, Ru, Pd, In, Sn, W, Re, Tl and Pb, though seldom with some of them.", "caveats": ["r²SCAN puts the magnetic metals Cr, Fe and Co too low in energy beside many of their compounds, so one that has been made can seem unstable, most of all where that element is among its competing phases. In our tests, the formation energies of CoSb, Co₂P, Zr₂Co, HfCo₂, FeGe, FeSi and Cr₃Si lay about 0.1 to 0.2 eV per atom above measured ones, but those of Pt's alloys with Cr or Fe (CrPt₃, FePt, FePt₃ and Fe₃Pt) lay about as far below."]}, "notes": ["r²SCAN puts the magnetic metals Cr, Fe and Co too low in energy beside many of their compounds, so one that has been made can seem unstable, most of all where that element is among its competing phases. In our tests, the formation energies of CoSb, Co₂P, Zr₂Co, HfCo₂, FeGe, FeSi and Cr₃Si lay about 0.1 to 0.2 eV per atom above measured ones, but those of Pt's alloys with Cr or Fe (CrPt₃, FePt, FePt₃ and Fe₃Pt) lay about as far below.", "The dispersion term of r²SCAN+D3 can change abruptly with an atom's number of neighbours. As we scaled measured crystals' cells, this put steps of up to 15 meV per atom in the energies of some with Co. We didn't check this crystal or its elements' references for such a step. One could make its cell and energy wrong."], "structure": {"cell": {"a": 4.361}, "sites": [["Co", "4a", 0.1038, 0.1038, 0.1038], ["Si", "4a", 0.4063, 0.4063, 0.4063]], "relaxed_in": "r²SCAN+D3", "starting_structure": "a measured one from the Crystallography Open Database", "before_relaxation": {"space_group": "P2_13", "cell": {"a": 4.438}, "sites": [["Co", "4a", 0.11, 0.11, 0.11], ["Si", "4a", 0.407, 0.407, 0.407]]}}, "values": {"volume_Å3_per_atom": 10.37, "density_g_per_cm3": 6.97, "formation_energy_eV_per_atom": -0.548, "band_gap_eV": 0.0, "magnetic_order": "none"}, "measured": ["Measured at an unlisted temperature: a = 4.438 Å (Boren, Arkiv foer Kemi, Mineralogi och Geologi, A 11, 1, 1933; COD 1010036). Cells that old were often given in kX units, and so may be 0.2% too short. The relaxed volume is 5.1% smaller. In the measured cell, the relaxed fractional coordinates put every atom within 0.05 Å of its measured place."], "notes_on_the_results": {"notes": ["Relaxed CoSi: space group P2_13, 8 atoms in the primitive cell, 10.37 Å³ per atom, 6.97 g/cm³", "Neighbours: Co has 7 Si (1 at 2.28, 3 at 2.30 and 3 at 2.39 Å) and 6 Co at 2.68 Å. Si has 7 Co (1 at 2.28, 3 at 2.30 and 3 at 2.39 Å) and 6 Si at 2.70 Å.", "Formation energy: −0.548 eV per atom, from ferromagnetic fcc Co (space group Fm-3m; r²SCAN+D3 puts this form 24 meV per atom lower than hcp Co) and Si (space group Fd-3m).", "Magnetism: no moments. No lower state came from starting with parallel or opposed spins.", "Band gap (r²SCAN+D3): none, as the valence and conduction bands overlap, by at least 0.21 eV. The density of states at the Fermi level, averaged over about 0.1 eV, is 0.14 per eV per atom."]}, "run_times": {"this_calculation": ["The learned potential PET-OMat, first guess at the structure, which DFT may not use (8 atoms): 12 s on 4 vCPUs (AMD EPYC).", "r²SCAN+D3 single point, 6 runs (8 atoms): from 4 s (432 k-points, light settings) to 16 s (432 k-points, spin-polarised, light settings) on 4 vCPUs (AMD EPYC), summing to 45 s.", "r²SCAN+D3 single point, 4 runs (16 atoms, spin-polarised, light settings): from 11 s to 27 s (both of those: 216 k-points) on 16 vCPUs, summing to 73 s.", "r²SCAN+D3 relaxation (8 atoms, 432 k-points, 8 steps): 10 s on 4 vCPUs (AMD EPYC).", "r²SCAN+D3 single point with band energies, 2 runs (8 atoms, 9×9×9 k-mesh): 5 s (bands at 9 k-points) and 9 s (bands at 162 k-points) on 4 vCPUs (AMD EPYC).", "r²SCAN+D3 single point with band energies (8 atoms, 9×9×9 k-mesh, bands at 508 k-points): 20 s on 16 vCPUs (Intel Xeon).", "s-dftd3, D3 dispersion energies at several volumes (8 atoms): 2 s on 4 vCPUs (AMD EPYC).", "Together these used 30 vCPU-minutes."]}}